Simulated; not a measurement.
{"series": "Ions by the loss of X from TaX3, in the gas", "what_changes": "the ligand X", "about": "These values are gathered from the members' own records, and the series may have further members that aren't given here. A pair of members is compared in the methods that have both. The methods disagree on it if two put it in opposite orders, each by more than any stated margin, and it's otherwise too close to tell if one is within that margin. Signs are counted likewise. A percentage is null where the mean size is within the margin. Agreement between methods doesn't show that they're right.", "quantities": [{"quantity": "the threshold at 0 K of dissociative attachment, with the electron on what is lost, in eV", "methods_and_checks": ["A threshold is the least energy that an electron has to bring for the parts at rest, with no barrier or resonance calculated, and a negative one means that the step gives out energy. Single points in PySCF, in a triple-zeta basis with diffuse functions (quadruple zeta for CCSD(T)), on ωB97X-D3(BJ) structures, with a shared spin–orbit shift and, unless the value is vertical, zero-point energy. A member may never have been made. Each ion has the lowest form that any start reached. Other isomers weren't searched for, and may lie lower. Thresholds of attachment aren't checked against measurements."], "members": [{"member": "e⁻ + TaH3 → TaH2 + H⁻ (X = H)", "note": "The doublet of TaH2 lies too close to its quartet to be sure of its spin.", "ωB97M-V": 2.45, "PBE0-D3(BJ)": 2.47, "r²SCAN-D4": 2.44, "B2GP-PLYP-D3(BJ)": 2.65, "CCSD(T)": 2.48}, {"member": "e⁻ + TaMe3 → TaMe2 + CH3⁻ (X = Me)", "note": "The triplet of TaMe3 lies too close to its singlet to be sure of its spin. In ωB97M-V, TaMe3 is a mixture of spins (⟨S²⟩ is 0.27, against 0.00 for a pure singlet), and no energy is corrected for that. Its own record has more doubts.", "ωB97M-V": 3.06, "PBE0-D3(BJ)": 3.18, "r²SCAN-D4": 3.12, "B2GP-PLYP-D3(BJ)": 3.16, "CCSD(T)": 3.05}, {"member": "e⁻ + TaF3 → TaF2 + F⁻ (X = F)", "note": "The methods disagree on the spin of TaF2: the doublet is lower in ωB97M-V, by up to 0.05 eV. The relaxed TaF2 is taken as the quartet in every method.", "ωB97M-V": 3.37, "PBE0-D3(BJ)": 3.1, "r²SCAN-D4": 3.19, "B2GP-PLYP-D3(BJ)": 3.25, "CCSD(T)": 3.25}, {"member": "e⁻ + TaCl3 → TaCl2 + Cl⁻ (X = Cl)", "note": "The methods disagree on the spin of TaCl3: the triplet is lower in PBE0-D3(BJ), by up to 0.03 eV. The relaxed TaCl3 is taken as the singlet in every method. The methods disagree on the spin of TaCl2: the doublet is lower in ωB97M-V, by up to 0.03 eV. The relaxed TaCl2 is taken as the quartet in every method. Its own record has more doubts.", "ωB97M-V": 1.38, "PBE0-D3(BJ)": 1.23, "r²SCAN-D4": 1.34, "B2GP-PLYP-D3(BJ)": 1.36, "CCSD(T)": 1.27}, {"member": "e⁻ + TaI3 → TaI2 + I⁻ (X = I)", "note": "The singlet of TaI3 lies too close to its triplet to be sure of its spin. The doublet of TaI2 lies too close to its quartet to be sure of its spin.", "ωB97M-V": 0.38, "PBE0-D3(BJ)": 0.42, "r²SCAN-D4": 0.42, "B2GP-PLYP-D3(BJ)": 0.59, "CCSD(T)": 0.34}, {"member": "e⁻ + Ta(NH2)3 → Ta(NH2)2 + NH2⁻ (X = NH2, amido)", "ωB97M-V": 3.6, "PBE0-D3(BJ)": 3.68, "r²SCAN-D4": 3.62, "B2GP-PLYP-D3(BJ)": 3.68, "CCSD(T)": 3.57}, {"member": "e⁻ + Ta(NMe2)3 → Ta(NMe2)2 + NMe2⁻ (X = NMe2, dimethylamido)", "ωB97M-V": 3.21, "PBE0-D3(BJ)": 3.25, "r²SCAN-D4": 3.26, "B2GP-PLYP-D3(BJ)": 3.39}, {"member": "e⁻ + Ta(NEtMe)3 → Ta(NEtMe)2 + NEtMe⁻ (X = NEtMe, ethylmethylamido)", "ωB97M-V": 3.05, "PBE0-D3(BJ)": 3.04, "r²SCAN-D4": 2.93, "B2GP-PLYP-D3(BJ)": 3.21}, {"member": "e⁻ + Ta(NEt2)3 → Ta(NEt2)2 + NEt2⁻ (X = NEt2, diethylamido)", "ωB97M-V": 2.96, "PBE0-D3(BJ)": 2.94, "r²SCAN-D4": 2.8, "B2GP-PLYP-D3(BJ)": 3.11}, {"member": "e⁻ + Ta(OH)3 → Ta(OH)2 + OH⁻ (X = OH, hydroxo)", "note": "The methods disagree on the spin of Ta(OH)2: the quartet is lower in PBE0-D3(BJ), by up to 0.06 eV. The relaxed Ta(OH)2 is taken as the doublet in every method. In the reference determinant of B2GP-PLYP-D3(BJ), Ta(OH)2 is a mixture of spins (⟨S²⟩ is 1.27, against 0.75 for a pure doublet), which makes B2GP-PLYP-D3(BJ) less sure.", "ωB97M-V": 3.52, "PBE0-D3(BJ)": 3.59, "r²SCAN-D4": 3.53, "B2GP-PLYP-D3(BJ)": 3.6, "CCSD(T)": 3.49}, {"member": "e⁻ + Ta(OMe)3 → Ta(OMe)2 + OCH3⁻ (X = OMe, methoxo)", "note": "The methods disagree on the spin of Ta(OMe)2: the quartet is lower in PBE0-D3(BJ), by up to 0.07 eV. The relaxed Ta(OMe)2 is taken as the doublet in every method.", "ωB97M-V": 3.23, "PBE0-D3(BJ)": 3.33, "r²SCAN-D4": 3.2, "B2GP-PLYP-D3(BJ)": 3.37, "CCSD(T)": 3.32}, {"member": "e⁻ + Ta(OEt)3 → Ta(OEt)2 + OEt⁻ (X = OEt, ethoxo)", "note": "The methods disagree on the spin of Ta(OEt)2: the quartet is lower in PBE0-D3(BJ), by up to 0.06 eV. The relaxed Ta(OEt)2 is taken as the doublet in every method.", "ωB97M-V": 3.17, "PBE0-D3(BJ)": 3.26, "r²SCAN-D4": 3.12, "B2GP-PLYP-D3(BJ)": 3.3}, {"member": "e⁻ + Ta(SH)3 → Ta(SH)2 + SH⁻ (X = SH, sulfanyl)", "note": "Ta(SH)3 has 3 further Ta–H contacts at a bonding distance (2.16, 2.17, 2.18 Å). The methods disagree on the spin of Ta(SH)3: the triplet is lower in PBE0-D3(BJ) and r²SCAN-D4, by up to 0.10 eV. The relaxed Ta(SH)3 is taken as the singlet in every method. The methods disagree on the spin of Ta(SH)2: the quartet is lower in PBE0-D3(BJ), by up to 0.07 eV. The relaxed Ta(SH)2 is taken as the doublet in every method. Its own record has more doubts.", "ωB97M-V": 1.51, "PBE0-D3(BJ)": 1.69, "r²SCAN-D4": 1.67, "B2GP-PLYP-D3(BJ)": 1.83, "CCSD(T)": 1.62}], "agreement": {"margin": 0.05, "all methods": {"on_each_member's_sign": {"agree": 13, "disagree": 0}, "on_each_pair's_order": {"agree": 68, "disagree": 5, "too_close_to_tell": 5}}, "PBE0-D3(BJ) against ωB97M-V": {"on_each_member's_sign": {"agree": 13, "disagree": 0}, "on_each_pair's_order": {"agree": 71, "disagree": 4, "too_close_to_tell": 3}, "mean_difference": 0.0223, "mean_absolute_difference_as_percent_of_the_mean_size": 3.4, "mean_absolute_difference_in_changes_between_members_as_percent_of_their_mean_size": 12.3}, "r²SCAN-D4 against ωB97M-V": {"on_each_member's_sign": {"agree": 13, "disagree": 0}, "on_each_pair's_order": {"agree": 72, "disagree": 1, "too_close_to_tell": 5}, "mean_difference": -0.0192, "mean_absolute_difference_as_percent_of_the_mean_size": 2.7, "mean_absolute_difference_in_changes_between_members_as_percent_of_their_mean_size": 10.5}, "B2GP-PLYP-D3(BJ) against ωB97M-V": {"on_each_member's_sign": {"agree": 13, "disagree": 0}, "on_each_pair's_order": {"agree": 70, "disagree": 2, "too_close_to_tell": 6}, "mean_difference": 0.124, "mean_absolute_difference_as_percent_of_the_mean_size": 5.4, "mean_absolute_difference_in_changes_between_members_as_percent_of_their_mean_size": 11.7}, "CCSD(T) against ωB97M-V": {"on_each_member's_sign": {"agree": 9, "disagree": 0}, "on_each_pair's_order": {"agree": 35, "disagree": 1}, "mean_difference": -0.0122, "mean_absolute_difference_as_percent_of_the_mean_size": 2.5, "mean_absolute_difference_in_changes_between_members_as_percent_of_their_mean_size": 7.1}}}, {"quantity": "the threshold at 0 K of dissociative ionisation, in eV", "methods_and_checks": ["A threshold is the least energy that an electron has to bring for the parts at rest, with no barrier or resonance calculated, and a negative one means that the step gives out energy. Single points in PySCF, in a triple-zeta basis with diffuse functions (quadruple zeta for CCSD(T)), on ωB97X-D3(BJ) structures, with a shared spin–orbit shift and, unless the value is vertical, zero-point energy. A member may never have been made. Each ion has the lowest form that any start reached. Other isomers weren't searched for, and may lie lower. The check that follows covers only the members that are marked as within it. On 16 measured thresholds of dissociative ionisation (of halomethanes, three hydrides and three carbonyls), ωB97M-V is off by a mean of 0.25 eV (2.1%), which passes the limit of 3% that was set beforehand, as do its trends."], "members": [{"member": "e⁻ + TaH3 → TaH2⁺ + H + 2 e⁻ (X = H)", "ωB97M-V": 10.55, "PBE0-D3(BJ)": 10.52, "r²SCAN-D4": 10.6, "B2GP-PLYP-D3(BJ)": 10.45, "CCSD(T)": 10.55}, {"member": "e⁻ + TaMe3 → TaMe2⁺ + CH3 + 2 e⁻ (X = Me)", "note": "The triplet of TaMe3 lies too close to its singlet to be sure of its spin. In ωB97M-V, TaMe3 is a mixture of spins (⟨S²⟩ is 0.27, against 0.00 for a pure singlet), and no energy is corrected for that.", "ωB97M-V": 9.77, "PBE0-D3(BJ)": 9.57, "r²SCAN-D4": 9.49, "B2GP-PLYP-D3(BJ)": 9.64, "CCSD(T)": 9.77}, {"member": "e⁻ + TaF3 → TaF2⁺ + F + 2 e⁻ (X = F)", "ωB97M-V": 14.69, "PBE0-D3(BJ)": 14.42, "r²SCAN-D4": 14.5, "B2GP-PLYP-D3(BJ)": 14.64, "CCSD(T)": 14.71}, {"member": "e⁻ + TaCl3 → TaCl2⁺ + Cl + 2 e⁻ (X = Cl)", "note": "The methods disagree on the spin of TaCl3: the triplet is lower in PBE0-D3(BJ), by up to 0.03 eV. The relaxed TaCl3 is taken as the singlet in every method. In ωB97M-V, TaCl3 is a mixture of spins (⟨S²⟩ is 0.43, against 0.00 for a pure singlet), and no energy is corrected for that.", "ωB97M-V": 12.68, "PBE0-D3(BJ)": 12.51, "r²SCAN-D4": 12.61, "B2GP-PLYP-D3(BJ)": 12.58, "CCSD(T)": 12.61}, {"member": "e⁻ + TaI3 → TaI2⁺ + I + 2 e⁻ (X = I)", "note": "The spin–orbit shift, which is only rough for a transition metal's ions, is 0.34 eV for this value. The singlet of TaI3 lies too close to its triplet to be sure of its spin.", "ωB97M-V": 10.7, "PBE0-D3(BJ)": 10.72, "r²SCAN-D4": 10.69, "B2GP-PLYP-D3(BJ)": 10.7, "CCSD(T)": 10.64}, {"member": "e⁻ + Ta(NH2)3 → Ta(NH2)2⁺ + NH2 + 2 e⁻ (X = NH2, amido)", "note": "The singlet of Ta(NH2)2⁺ lies too close to its triplet to be sure of its spin.", "ωB97M-V": 10.76, "PBE0-D3(BJ)": 10.45, "r²SCAN-D4": 10.36, "B2GP-PLYP-D3(BJ)": 10.72, "CCSD(T)": 10.81}, {"member": "e⁻ + Ta(NMe2)3 → Ta(NMe2)2⁺ + NMe2 + 2 e⁻ (X = NMe2, dimethylamido)", "note": "The methods disagree on the spin of Ta(NMe2)2⁺: the triplet is lower in PBE0-D3(BJ) and r²SCAN-D4, by up to 0.04 eV. The relaxed Ta(NMe2)2⁺ is taken as the singlet in every method. In ωB97M-V, Ta(NMe2)2⁺ is a mixture of spins (⟨S²⟩ is 0.69, against 0.00 for a pure singlet), and no energy is corrected for that.", "ωB97M-V": 9.45, "PBE0-D3(BJ)": 9.24, "r²SCAN-D4": 9.11, "B2GP-PLYP-D3(BJ)": 9.57}, {"member": "e⁻ + Ta(NEtMe)3 → Ta(NEtMe)2⁺ (rearranged) + NEtMe + 2 e⁻ (X = NEtMe, ethylmethylamido)", "note": "Ta(NEtMe)2⁺ has 2 new Ta–C contacts at a bonding distance (2.67 Å). So this value isn't comparable with an intact ion's. The singlet of Ta(NEtMe)2⁺ lies too close to its triplet to be sure of its spin.", "ωB97M-V": 9.18, "PBE0-D3(BJ)": 8.86, "r²SCAN-D4": 8.77, "B2GP-PLYP-D3(BJ)": 9.25}, {"member": "e⁻ + Ta(NEt2)3 → Ta(NEt2)2⁺ (rearranged) + NEt2 + 2 e⁻ (X = NEt2, diethylamido)", "note": "Ta(NEt2)2⁺ has 2 new Ta–C contacts at a bonding distance (2.65 Å). So this value isn't comparable with an intact ion's. The triplet of Ta(NEt2)2⁺ lies too close to its singlet to be sure of its spin. In ωB97M-V, Ta(NEt2)2⁺ is a mixture of spins (⟨S²⟩ is 0.76, against 0.00 for a pure singlet), and no energy is corrected for that.", "ωB97M-V": 9.13, "PBE0-D3(BJ)": 8.9, "r²SCAN-D4": 8.81, "B2GP-PLYP-D3(BJ)": 9.28}, {"member": "e⁻ + Ta(OH)3 → Ta(OH)2⁺ + OH + 2 e⁻ (X = OH, hydroxo)", "note": "The singlet of Ta(OH)2⁺ lies too close to its triplet to be sure of its spin.", "ωB97M-V": 12.31, "PBE0-D3(BJ)": 12.03, "r²SCAN-D4": 12.02, "B2GP-PLYP-D3(BJ)": 12.27, "CCSD(T)": 12.35}, {"member": "e⁻ + Ta(OMe)3 → Ta(OMe)2⁺ + OCH3 + 2 e⁻ (X = OMe, methoxo)", "note": "The methods disagree on the spin of Ta(OMe)2⁺: the singlet is lower in ωB97M-V, by up to 0.07 eV. The relaxed Ta(OMe)2⁺ is taken as the triplet in every method.", "ωB97M-V": 11.4, "PBE0-D3(BJ)": 11.09, "r²SCAN-D4": 11.02, "B2GP-PLYP-D3(BJ)": 11.42, "CCSD(T)": 11.53}, {"member": "e⁻ + Ta(OEt)3 → Ta(OEt)2⁺ + OEt + 2 e⁻ (X = OEt, ethoxo)", "note": "The triplet of Ta(OEt)2⁺ lies too close to its singlet to be sure of its spin. In ωB97M-V, Ta(OEt)2⁺ is a mixture of spins (⟨S²⟩ is 0.63, against 0.00 for a pure singlet), and no energy is corrected for that. Its own record has more doubts.", "ωB97M-V": 11.24, "PBE0-D3(BJ)": 11.02, "r²SCAN-D4": 10.95, "B2GP-PLYP-D3(BJ)": 11.36}, {"member": "e⁻ + Ta(SH)3 → Ta(SH)2⁺ (rearranged) + SH + 2 e⁻ (X = SH, sulfanyl)", "note": "Ta(SH)3 has 3 further Ta–H contacts at a bonding distance (2.16, 2.17, 2.18 Å). Ta(SH)2⁺ has 1 stretched or broken S–H bond (2.84 Å) and 1 new Ta–H contact at a bonding distance (1.73 Å). So this value isn't comparable with an intact ion's. The methods disagree on the spin of Ta(SH)3: the triplet is lower in PBE0-D3(BJ) and r²SCAN-D4, by up to 0.10 eV. The relaxed Ta(SH)3 is taken as the singlet in every method.", "ωB97M-V": 10.23, "PBE0-D3(BJ)": 10.05, "r²SCAN-D4": 9.98, "B2GP-PLYP-D3(BJ)": 9.85, "CCSD(T)": 9.95}], "agreement": {"margin": 0.05, "all methods": {"on_each_member's_sign": {"agree": 13, "disagree": 0}, "on_each_pair's_order": {"agree": 75, "disagree": 2, "too_close_to_tell": 1}}, "PBE0-D3(BJ) against ωB97M-V": {"on_each_member's_sign": {"agree": 13, "disagree": 0}, "on_each_pair's_order": {"agree": 75, "disagree": 2, "too_close_to_tell": 1}, "mean_difference": -0.208, "mean_absolute_difference_as_percent_of_the_mean_size": 1.9, "mean_absolute_difference_in_changes_between_members_as_percent_of_their_mean_size": 6.4}, "r²SCAN-D4 against ωB97M-V": {"on_each_member's_sign": {"agree": 13, "disagree": 0}, "on_each_pair's_order": {"agree": 75, "disagree": 2, "too_close_to_tell": 1}, "mean_difference": -0.245, "mean_absolute_difference_as_percent_of_the_mean_size": 2.3, "mean_absolute_difference_in_changes_between_members_as_percent_of_their_mean_size": 9.4}, "B2GP-PLYP-D3(BJ) against ωB97M-V": {"on_each_member's_sign": {"agree": 13, "disagree": 0}, "on_each_pair's_order": {"agree": 76, "disagree": 0, "too_close_to_tell": 2}, "mean_difference": -0.0277, "mean_absolute_difference_as_percent_of_the_mean_size": 0.9, "mean_absolute_difference_in_changes_between_members_as_percent_of_their_mean_size": 8.6}, "CCSD(T) against ωB97M-V": {"on_each_member's_sign": {"agree": 9, "disagree": 0}, "on_each_pair's_order": {"agree": 36, "disagree": 0}, "mean_difference": -0.0189, "mean_absolute_difference_as_percent_of_the_mean_size": 0.6, "mean_absolute_difference_in_changes_between_members_as_percent_of_their_mean_size": 7.1}}}, {"quantity": "the threshold at 0 K of dissociative attachment, with the electron on what remains, in eV", "methods_and_checks": ["A threshold is the least energy that an electron has to bring for the parts at rest, with no barrier or resonance calculated, and a negative one means that the step gives out energy. Single points in PySCF, in a triple-zeta basis with diffuse functions (quadruple zeta for CCSD(T)), on ωB97X-D3(BJ) structures, with a shared spin–orbit shift and, unless the value is vertical, zero-point energy. A member may never have been made. Each ion has the lowest form that any start reached. Other isomers weren't searched for, and may lie lower. Thresholds of attachment aren't checked against measurements."], "members": [{"member": "e⁻ + TaH3 → TaH2⁻ + H (X = H)", "note": "The methods disagree on the spin of TaH2⁻: the quintet is lower in PBE0-D3(BJ) and r²SCAN-D4, by up to 0.20 eV. The relaxed TaH2⁻ is taken as the triplet in every method. In the reference determinant of B2GP-PLYP-D3(BJ), TaH2⁻ is a mixture of spins (⟨S²⟩ is 2.36, against 2.00 for a pure triplet), which makes B2GP-PLYP-D3(BJ) less sure.", "ωB97M-V": 2.3, "PBE0-D3(BJ)": 2.26, "r²SCAN-D4": 2.34, "B2GP-PLYP-D3(BJ)": 2.34, "CCSD(T)": 2.14}, {"member": "e⁻ + TaMe3 → TaMe2⁻ + CH3 (X = Me)", "note": "The methods disagree on the spin of TaMe2⁻: the singlet is lower in r²SCAN-D4, by up to 0.03 eV. The relaxed TaMe2⁻ is taken as the triplet in every method. The triplet of TaMe3 lies too close to its singlet to be sure of its spin. Its own record has more doubts.", "ωB97M-V": 2.66, "PBE0-D3(BJ)": 2.67, "r²SCAN-D4": 2.7, "B2GP-PLYP-D3(BJ)": 2.68, "CCSD(T)": 2.47}, {"member": "e⁻ + TaF3 → TaF2⁻ + F (X = F)", "note": "The methods disagree on the spin of TaF2⁻: the singlet is lower in r²SCAN-D4, by up to 0.10 eV. The relaxed TaF2⁻ is taken as the triplet in every method.", "ωB97M-V": 5.19, "PBE0-D3(BJ)": 5.11, "r²SCAN-D4": 5.4, "B2GP-PLYP-D3(BJ)": 5.22, "CCSD(T)": 5.14}, {"member": "e⁻ + TaCl3 → TaCl2⁻ + Cl (X = Cl)", "note": "The methods disagree on the spin of TaCl3: the triplet is lower in PBE0-D3(BJ), by up to 0.03 eV. The relaxed TaCl3 is taken as the singlet in every method. The methods disagree on the spin of TaCl2⁻: the singlet is lower in r²SCAN-D4, by up to 0.10 eV. The relaxed TaCl2⁻ is taken as the triplet in every method. Its own record has more doubts.", "ωB97M-V": 3.26, "PBE0-D3(BJ)": 3.41, "r²SCAN-D4": 3.71, "B2GP-PLYP-D3(BJ)": 3.31, "CCSD(T)": 3.17}, {"member": "e⁻ + TaI3 → TaI2⁻ + I (X = I)", "note": "The methods disagree on the spin of TaI2⁻: the quintet is lower in PBE0-D3(BJ) and r²SCAN-D4, by up to 0.16 eV. The relaxed TaI2⁻ is taken as the triplet in every method. The spin–orbit shift, which is only rough for a transition metal's ions, is 0.46 eV for this value. Its own record has more doubts.", "ωB97M-V": 1.26, "PBE0-D3(BJ)": 1.74, "r²SCAN-D4": 1.88, "B2GP-PLYP-D3(BJ)": 1.66, "CCSD(T)": 1.4}, {"member": "e⁻ + Ta(NH2)3 → Ta(NH2)2⁻ + NH2 (X = NH2, amido)", "note": "In the reference determinant of B2GP-PLYP-D3(BJ), Ta(NH2)2⁻ is a mixture of spins (⟨S²⟩ is 2.30, against 2.00 for a pure triplet), which makes B2GP-PLYP-D3(BJ) less sure.", "ωB97M-V": 4.04, "PBE0-D3(BJ)": 3.96, "r²SCAN-D4": 3.99, "B2GP-PLYP-D3(BJ)": 4.16, "CCSD(T)": 3.96}, {"member": "e⁻ + Ta(NMe2)3 → Ta(NMe2)2⁻ + NMe2 (X = NMe2, dimethylamido)", "note": "In the reference determinant of B2GP-PLYP-D3(BJ), Ta(NMe2)2⁻ is a mixture of spins (⟨S²⟩ is 2.29, against 2.00 for a pure triplet), which makes B2GP-PLYP-D3(BJ) less sure.", "ωB97M-V": 3.58, "PBE0-D3(BJ)": 3.52, "r²SCAN-D4": 3.5, "B2GP-PLYP-D3(BJ)": 3.91}, {"member": "e⁻ + Ta(NEtMe)3 → Ta(NEtMe)2⁻ + NEtMe (X = NEtMe, ethylmethylamido)", "note": "The methods disagree on the spin of Ta(NEtMe)2⁻: the singlet is lower in r²SCAN-D4, by up to 0.02 eV. The relaxed Ta(NEtMe)2⁻ is taken as the triplet in every method. In the reference determinant of B2GP-PLYP-D3(BJ), Ta(NEtMe)2⁻ is a mixture of spins (⟨S²⟩ is 2.36, against 2.00 for a pure triplet), which makes B2GP-PLYP-D3(BJ) less sure.", "ωB97M-V": 3.54, "PBE0-D3(BJ)": 3.44, "r²SCAN-D4": 3.41, "B2GP-PLYP-D3(BJ)": 3.89}, {"member": "e⁻ + Ta(NEt2)3 → Ta(NEt2)2⁻ + NEt2 (X = NEt2, diethylamido)", "note": "The methods disagree on the spin of Ta(NEt2)2⁻: the singlet is lower in r²SCAN-D4, by up to 0.03 eV. The relaxed Ta(NEt2)2⁻ is taken as the triplet in every method. In the reference determinant of B2GP-PLYP-D3(BJ), Ta(NEt2)2⁻ is a mixture of spins (⟨S²⟩ is 2.40, against 2.00 for a pure triplet), which makes B2GP-PLYP-D3(BJ) less sure.", "ωB97M-V": 3.53, "PBE0-D3(BJ)": 3.41, "r²SCAN-D4": 3.36, "B2GP-PLYP-D3(BJ)": 3.9}, {"member": "e⁻ + Ta(OH)3 → Ta(OH)2⁻ + OH (X = OH, hydroxo)", "note": "In the reference determinant of B2GP-PLYP-D3(BJ), Ta(OH)2⁻ is a mixture of spins (⟨S²⟩ is 2.22, against 2.00 for a pure triplet), which makes B2GP-PLYP-D3(BJ) less sure.", "ωB97M-V": 4.86, "PBE0-D3(BJ)": 4.73, "r²SCAN-D4": 4.86, "B2GP-PLYP-D3(BJ)": 4.96, "CCSD(T)": 4.79}, {"member": "e⁻ + Ta(OMe)3 → Ta(OMe)2⁻ + OCH3 (X = OMe, methoxo)", "note": "The methods disagree on the spin of Ta(OMe)2⁻: the singlet is lower in r²SCAN-D4, by up to 0.06 eV. The relaxed Ta(OMe)2⁻ is taken as the triplet in every method. In the reference determinant of B2GP-PLYP-D3(BJ), Ta(OMe)2⁻ is a mixture of spins (⟨S²⟩ is 2.19, against 2.00 for a pure triplet), which makes B2GP-PLYP-D3(BJ) less sure.", "ωB97M-V": 4.4, "PBE0-D3(BJ)": 4.28, "r²SCAN-D4": 4.38, "B2GP-PLYP-D3(BJ)": 4.65, "CCSD(T)": 4.5}, {"member": "e⁻ + Ta(OEt)3 → Ta(OEt)2⁻ + OEt (X = OEt, ethoxo)", "note": "The methods disagree on the spin of Ta(OEt)2⁻: the singlet is lower in r²SCAN-D4, by up to 0.07 eV. The relaxed Ta(OEt)2⁻ is taken as the triplet in every method. In the reference determinant of B2GP-PLYP-D3(BJ), Ta(OEt)2⁻ is a mixture of spins (⟨S²⟩ is 2.17, against 2.00 for a pure triplet), which makes B2GP-PLYP-D3(BJ) less sure. Its own record has more doubts.", "ωB97M-V": 4.42, "PBE0-D3(BJ)": 4.31, "r²SCAN-D4": 4.42, "B2GP-PLYP-D3(BJ)": 4.7}, {"member": "e⁻ + Ta(SH)3 → Ta(SH)2⁻ + SH (X = SH, sulfanyl)", "note": "Ta(SH)3 has 3 further Ta–H contacts at a bonding distance (2.16, 2.17, 2.18 Å). The methods disagree on the spin of Ta(SH)3: the triplet is lower in PBE0-D3(BJ) and r²SCAN-D4, by up to 0.10 eV. The relaxed Ta(SH)3 is taken as the singlet in every method. The methods disagree on the spin of Ta(SH)2⁻: the singlet is lower in r²SCAN-D4, by up to 0.09 eV. The relaxed Ta(SH)2⁻ is taken as the triplet in every method.", "ωB97M-V": 2.48, "PBE0-D3(BJ)": 2.62, "r²SCAN-D4": 2.78, "B2GP-PLYP-D3(BJ)": 2.69, "CCSD(T)": 2.5}], "agreement": {"margin": 0.05, "all methods": {"on_each_member's_sign": {"agree": 13, "disagree": 0}, "on_each_pair's_order": {"agree": 70, "disagree": 4, "too_close_to_tell": 4}}, "PBE0-D3(BJ) against ωB97M-V": {"on_each_member's_sign": {"agree": 13, "disagree": 0}, "on_each_pair's_order": {"agree": 71, "disagree": 0, "too_close_to_tell": 7}, "mean_difference": -0.00462, "mean_absolute_difference_as_percent_of_the_mean_size": 3.6, "mean_absolute_difference_in_changes_between_members_as_percent_of_their_mean_size": 12.9}, "r²SCAN-D4 against ωB97M-V": {"on_each_member's_sign": {"agree": 13, "disagree": 0}, "on_each_pair's_order": {"agree": 70, "disagree": 4, "too_close_to_tell": 4}, "mean_difference": 0.0931, "mean_absolute_difference_as_percent_of_the_mean_size": 4.6, "mean_absolute_difference_in_changes_between_members_as_percent_of_their_mean_size": 19.8}, "B2GP-PLYP-D3(BJ) against ωB97M-V": {"on_each_member's_sign": {"agree": 13, "disagree": 0}, "on_each_pair's_order": {"agree": 73, "disagree": 0, "too_close_to_tell": 5}, "mean_difference": 0.196, "mean_absolute_difference_as_percent_of_the_mean_size": 5.6, "mean_absolute_difference_in_changes_between_members_as_percent_of_their_mean_size": 12.9}, "CCSD(T) against ωB97M-V": {"on_each_member's_sign": {"agree": 9, "disagree": 0}, "on_each_pair's_order": {"agree": 35, "disagree": 0, "too_close_to_tell": 1}, "mean_difference": -0.0422, "mean_absolute_difference_as_percent_of_the_mean_size": 3.0, "mean_absolute_difference_in_changes_between_members_as_percent_of_their_mean_size": 8.2}}}]}